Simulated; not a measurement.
{"material": "amorphous Si₂₃Sb₂₁Ag₅Te₅₁", "nominal_atomic_percent": {"Ag": 5.0, "Sb": 21.0, "Si": 23.0, "Te": 51.0}, "how_its_cells_were_made": "The learned potential PET-MAD-S 1.6 cooled 6 melts of about 100 atoms (starting temperature 1400 to 1500 K) at 15 to 17 K/ps, under 1 GPa and with its pressure corrected to DFT's, to 45% of their starting temperature, and then to 300 K in a few ps. VASP, in r²SCAN+rVV10 without spin, then relaxed each glass's atoms and volume at 0 K. The melts were cooled under a load, which was chosen to bring six trial glasses near their measured densities. So fast a quench leaves more disorder than a real glass has, and the composition may really crystallise or unmix.", "cells": 6, "density": {"method": "The volume that VASP's r²SCAN+rVV10 gave after the learned potential's quench.", "known_error": "It was about 4% under the measured density in 32 chalcogenide glasses and films.", "g_per_cm3": 5.19}, "thermal_conductivity": {"method": "Calculated by the harmonic theory of Allen and Feldman, in r²SCAN+rVV10 without spin, by our plane-wave PAW DFT code. That relaxed each cell's atoms again at its volume, to 0.003 eV/Å, and found its force constants by perturbation theory, at 420 eV and Γ. They were interpolated to 4×4×4 wavevectors, with the long-ranged forces of the Born charges. Those forces are left out in cells 1, 3, 4 and 5, where the filled and empty levels at that k-point, which may be a defect's, lie within 0.5 eV, and the levels there are smeared by 0.05 eV. A mode's diffusivity sums its couplings to the others by the heat flux, and we gave that sum's delta function a Gaussian's standard deviation of 0.32 to 0.33 meV, which is four spacings of the lower half of the modes. The modes have Bose–Einstein statistics, and the structure is frozen at every temperature. Anharmonicity, the long free paths of sound waves, any electrons' heat and a film's interfaces are left out.", "known_error": "It usually reads low, and it failed its check on changes. For about 35 chalcogenide glasses and films at room temperature, it gave a median of about 0.75 of the measured value, and 0.6 to 1.15 for eight in ten. Most bulk selenides read about 0.7, as did Ge₂Sb₂Te₅, the best-measured film, while one laboratory's films and two Te-rich glasses mostly read high. It followed the changes among bulk Ge–Ga–Se glasses, but among like tellurides it did worse than assuming none. Other temperatures are unchecked, and many such glasses soften or crystallise below 600 K.", "numerical_tests": "In tests on about ten chalcogenide cells, another k-point moved the value at 300 K by up to 4%, and the recommended 500 eV by about 1% at most. Leaving out the Born charges' forces lowered it by 2 to 6%. VASP's force constants, with our own sum, gave 7% more in one cell. Twice the atoms moved GeSe₂'s by −1 ± 3%.", "at_300_k_w_per_m_k": 0.127, "its_standard_error_over_the_cells": 0.003, "by_cell_at_300_k_w_per_m_k": {"1": 0.128, "2": 0.134, "3": 0.131, "4": 0.128, "5": 0.115, "6": 0.124}, "thermal_diffusivity_at_300_k_mm2_per_s": 0.106, "by_temperature_w_per_m_k": {"100 K": 0.119, "150 K": 0.123, "200 K": 0.125, "250 K": 0.126, "300 K": 0.127, "400 K": 0.127, "500 K": 0.127, "600 K": 0.128}}, "minimum_thermal_conductivity": {"method": "Cahill and Pohl's formula, for comparison, with the speeds of sound from Voigt's averages of VASP's r²SCAN+rVV10 elastic constants. For those a learned potential proposed how the ions follow a strain.", "known_error": "It reads high. For about 35 chalcogenides, the value at 300 K was a median 1.3 times the measured one, and 1.1 to 2.1 for eight in ten. Such cells' Young's moduli average about 14% under the measured ones, so the speeds are probably a little low.", "longitudinal_and_transverse_speeds_km_per_s": [2.39, 1.3], "at_300_k_w_per_m_k": 0.27, "at_high_temperature_w_per_m_k": 0.27}, "thermodynamics": {"method": "Our harmonic sums over the same r²SCAN+rVV10 modes of our DFT code, at constant volume.", "known_error": "They weren't checked against measurements. They leave out anharmonicity, expansion, the glass transition and the configurational entropy.", "heat_capacity_j_per_g_k": {"100 K": 0.175, "150 K": 0.202, "200 K": 0.216, "250 K": 0.224, "300 K": 0.23, "400 K": 0.235, "500 K": 0.238, "600 K": 0.24}, "vibrational_entropy_at_300_k_j_per_k_and_mole_of_atoms": 43.7, "zero_point_energy_mev_per_atom": 26.2}, "vibrations": {"method": "Our sums over the same harmonic r²SCAN+rVV10 modes and Allen–Feldman diffusivities of our DFT code, with the cells pooled. A participation ratio is 1 where all atoms share a mode's energy equally.", "known_error": "They weren't checked against measurements. In four cells of various glasses, VASP's wavenumbers agreed within about 5 cm⁻¹ (root mean square). So small a cell describes the lowest band poorly, and overstates a localised mode's participation ratio.", "columns": ["per cent of the modes", "their mean diffusivity in mm²/s", "per cent of the conductivity at 300 K", "their mean participation ratio at Γ", "per cent of the infrared intensity at Γ, by the Born charges of cells 2 and 6"], "by_wavenumber_per_cm": {"0 to 50": [20.1, 0.26, 52.1, 0.37, 5.4], "50 to 100": [31.0, 0.129, 39.4, 0.37, 18.9], "100 to 150": [17.1, 0.036, 6.0, 0.17, 17.2], "150 to 200": [10.5, 0.014, 1.4, 0.09, 10.3], "200 to 250": [2.1, 0.003, 0.1, 0.07, 3.4], "250 to 300": [3.1, 0.004, 0.1, 0.05, 7.3], "300 to 350": [7.9, 0.01, 0.6, 0.04, 22.9], "350 to 400": [4.0, 0.007, 0.2, 0.04, 10.4], "400 to 450": [1.9, 0.002, 0.0, 0.04, 2.1], "450 to 500": [2.2, 0.002, 0.0, 0.04, 1.8], "500 to 550": [0.1, 0.0, 0.0, 0.02, 0.2]}}, "run_times": ["r²SCAN+rVV10 relaxation, perturbation theory and Allen–Feldman sums in our DFT code, 4 runs (100 atoms): 2,453 to 3,645 s each on 16 vCPUs (AMD EPYC).", "r²SCAN+rVV10 relaxation, perturbation theory with a field and Allen–Feldman sums in our DFT code, 2 runs (100 atoms): 3,306 to 3,478 s each on 16 vCPUs (AMD EPYC)."]}